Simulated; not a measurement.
{"formula": "NbMn4In", "space_group": "F-43m", "property": "relaxed structure and formation energy", "method": {"name": "r²SCAN", "program": "dft", "known_error": "On magnetic metals in our tests, it missed measured formation enthalpies by 0.08 eV per atom and volumes by 2% on average. Its competing phases and elements may have used any of our builds. Put on one zero, their energies agreed within 0.13 meV per atom in nine of ten, but about one magnetic run in fifty ended in another state."}, "notes": ["A learned potential took the relaxation's first steps, and DFT finished it. No distortion of lower symmetry was looked for, except any that an order of spins or orbitals brings, so the crystal may be unstable against one.", "The hull is built from a list of measured and predicted phases of these elements, in the same method. Most of those were relaxed by a learned potential and then loosely by DFT, which in a few left the potential's cell as it was.", "In our tests the cohesive energies of 22 transition metals missed by 0.4 eV per atom on average, and a compound carries its elements' errors in proportion.", "The states at the Fermi level are averaged over about 0.1 eV.", "Our list of phases has no other structure of this formula, so none was compared.", "r²SCAN can give a metal moments that are too large, or that the real one lacks, and can choose the wrong order."], "caution": "Some of these results are doubtful; see the notes after them.", "values": {"formation_energy_eV_per_atom": 0.03, "energy_above_hull_meV_per_atom": 91, "cohesive_energy_eV_per_atom": 3.59, "band_gap_eV": 0.0, "states_at_fermi_level_per_eV_per_atom": 0.87, "unenhanced_sommerfeld_coefficient_mJ_per_K2_per_mol_of_atoms": 2.05, "density_g_per_cm3": 8.01, "volume_Å3_per_atom": 14.77, "magnetic_order": "antiferromagnetic", "kind_of_order_is_decided_in_this_method": true, "net_moment_μB_per_formula_unit": 0.0, "dimensions_of_bonding": 3, "is_polar": false, "nearest_neighbours_Å": {"Mn–Mn": 2.49, "Mn–In": 2.93, "Nb–Mn": 2.94}, "neighbours": {"Nb": "12 Mn at 2.94 Å and 4 In at 3.06 Å", "Mn": "6 Mn (3 at 2.49 and 3 at 2.51 Å), 3 In at 2.93 Å and 3 Nb at 2.94 Å [icosahedron]", "In": "12 Mn at 2.93 Å and 4 Nb at 3.06 Å"}, "lowest_mixture_of_other_formulas": [{"formula": "Mn2NbIn", "space_group": "Fm-3m", "share_of_atoms": 0.667, "formation_energy_eV_per_atom": -0.091, "structure_is_by_analogy": true}, {"formula": "Mn", "share_of_atoms": 0.333}], "energy_above_that_mixture_meV_per_atom": 91}, "structure": {"cell": {"a": 7.077}, "sites": [["Nb", "4a", 0, 0, 0], ["Mn", "16e", 0.6244, 0.6244, 0.6244], ["In", "4c", 0.25, 0.25, 0.25]], "relaxed_in": "r²SCAN", "before_relaxation": {"source": "a calculated one from the Alexandria database", "space_group": "F-43m", "cell": {"a": 6.887}, "sites": [["Nb", "4a", 0, 0, 0], ["Mn", "16e", 0.6241, 0.6241, 0.6241], ["In", "4c", 0.25, 0.25, 0.25]]}}, "notes_on_the_results": {"notes": ["The formation energy is relative to bcc Nb, antiferromagnetic δ-Mn (lower in r²SCAN than its usual form) and tetragonal In.", "In its magnetic order, a distortion shifts atoms by up to 0.03 Å, which is averaged out in the structure that is given."]}, "run_times": {"relaxation_and_ground_state": ["The learned potential PET-OMat, first guess at the structure, which DFT may not use (6 atoms): 9 s on 4 vCPUs (AMD EPYC).", "r²SCAN single point, 2 runs (6 atoms, spin-polarised): 13 s (5×5×5 k-mesh) and 15 s (432 k-points, light settings) on 4 vCPUs (AMD EPYC).", "r²SCAN relaxation (6 atoms, 8×8×8 k-mesh, spin-polarised, 8 steps): 24 s on 4 vCPUs (AMD EPYC).", "r²SCAN relaxation, 3 runs (spin-polarised): from 14 s (6 atoms, 432 k-points, 7 steps) to 24 s (12 atoms, 216 k-points, 7 steps) on 16 vCPUs (AMD EPYC), summing to 58 s.", "r²SCAN single point, 15 runs: from 6 s (6 atoms, 8×8×8 k-mesh, light settings) to 35 s (6 atoms, 432 k-points, spin-polarised, light settings) on 4 vCPUs (AMD EPYC), summing to 4.4 min.", "r²SCAN single point, 5 runs (12 atoms, spin-polarised): from 10 s (256 k-points, light settings) to 21 s (490 k-points) on 16 vCPUs (AMD EPYC), summing to 73 s.", "r²SCAN single point with band energies (12 atoms, 490 k-points, bands at 144 k-points, spin-polarised): 35 s on 16 vCPUs (AMD EPYC).", "Together these used 66 vCPU-minutes."]}}